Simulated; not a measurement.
{"formula": "LiBaPmSe3", "space_group": "P2_1/m", "property": "electric field gradients and quadrupole couplings", "method": {"name": "r²SCAN+rVV10", "program": "our DFT code", "known_error": "In our tests on 74 crystals, 83 quadrupole couplings of various elements lay typically 10% from the measured ones, and within 25% four times in five, though small ones can be far off."}, "notes": ["The gradients are for atoms at rest. Vzz is the tensor's principal value of largest size. A coupling is the size of eQVzz/h, for the isotope's tabulated quadrupole moment Q (Stone, IAEA, INDC(NDS)-0833, 2021). A site's number counts its element's sites in the structure's order.", "Any hyperfine field from the 4f moments of Pm is left out.", "The remaining notes are on the crystal's structure and ground state.", "Pm is calculated as trivalent, with its 4f electrons held in the core, so their moment and levels are left out. Its PAW file is pslibrary's, regenerated with an added f projector that was set by agreement with VASP.", "The gap in r²SCAN+rVV10 is typically 20 to 30% too narrow, by our tests."], "caution": "Some of these results are doubtful; see the notes after them.", "structure": {"cell": {"a": 8.904, "b": 4.28, "c": 9.249, "beta": 103.77}, "sites": [["Li", "2e", 0.0854, 0.25, 0.0907], ["Ba", "2e", 0.1878, 0.25, 0.7396], ["Pm", "2e", 0.6697, 0.25, 0.6627], ["Se", "2e", 0.1127, 0.25, 0.3683], ["Se", "2e", 0.5572, 0.25, 0.333], ["Se", "2e", 0.7954, 0.25, 0.9819]], "relaxed_in": "r²SCAN+rVV10", "starting_structure": "a calculated one from the Alexandria database"}, "values": {"sites": {"Li": {"Vzz_1e21_V_per_m2": 0.035, "asymmetry": 0.54, "Vzz_axis": "towards a neighbouring Se", "isotope": "7Li", "quadrupole_coupling_size_MHz": 0.034, "highest_NQR_line_MHz": 0.018}, "Ba": {"Vzz_1e21_V_per_m2": 2.87, "asymmetry": 0.57, "isotope": "137Ba", "quadrupole_coupling_size_MHz": 16.4, "highest_NQR_line_MHz": 8.64}, "Pm": {"Vzz_1e21_V_per_m2": null}, "Se1": {"Vzz_1e21_V_per_m2": -1.42, "asymmetry": 0.23}, "Se2": {"Vzz_1e21_V_per_m2": -2.19, "asymmetry": 0.18}, "Se3": {"Vzz_1e21_V_per_m2": 1.15, "asymmetry": 1.0}}}, "ground_state": {"method": "r²SCAN+rVV10", "program": "our DFT code", "energy_above_hull_meV_per_atom": 6, "magnetic_order_without_4f_moments": "none"}, "notes_on_the_results": {"notes": ["In 10²¹ V/m², Vzz comes out as −3.08 (asymmetry 0.92) at Pm. That isn't given as a value, since the 4f electrons are frozen as a round shell, which leaves out their own gradient.", "Where the asymmetry is near 1, Vzz's sign and axis say little."]}, "run_times": {"this_property": ["Our DFT code, r²SCAN+rVV10 single point with electric field gradients (12 atoms, 120 k-points): 12 s on 16 vCPUs (Intel Xeon)."]}}